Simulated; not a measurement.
{"formula": "TaFeSb", "space_group": "F-43m", "property": "Pockels effect", "method": {"name": "r²SCAN perturbation theory for χ⁽²⁾, the Raman tensors, the Born charges and the vibrations at Γ, in a clamped cell at 0 K and at low optical frequency", "program": "The DFT code, with our own scripts for combining those by Veithen, Gonze and Ghosez's formula", "known_error": "In our tests on three crystals whose gaps in r²SCAN are under 1.5 eV, CdSe's r was 0.9 times the measured one, GaAs's 1.4 times, and CuCl's had the wrong sign."}, "notes": ["r is in Voigt's notation, with x, y and z along a, b and c. Symmetry gives the entries that aren't listed, and all change sign in the inverted crystal.", "Each largest value is over all polarisations of the light and directions of the field. The field's sense, which isn't given, is the one that makes r positive, and its parts' signs follow that.", "A field E changes the refractive index n by −n³rE/2.", "A direction in square brackets is a lattice vector's.", "The values leave out spin–orbit coupling."], "caution": "The crystal's structure or ground state is in some doubt; see the notes after the results.", "values": {"largest_r_pm_per_V": 2.05, "largest_n3r_pm_per_V": 175, "largest_n3r_over_the_permittivity_along_the_field_pm_per_V": 5.13, "of_the_largest_r": {"light_polarised": "along [111]", "field": "along [111]", "electrons_part_pm_per_V": 0.97, "ions_part_pm_per_V": 1.08, "clamped_permittivity_along_the_field": 34.2, "vibrations_that_give_most": [{"frequency_cm-1": 276, "part_pm_per_V": 0.66, "kinetic_energy": "81% on Fe and 15% on Sb"}, {"frequency_cm-1": 182, "part_pm_per_V": 0.41, "kinetic_energy": "51% on Sb and 46% on Ta"}]}, "r_pm_per_V": {"r41": -1.77}, "electrons_parts_pm_per_V": {"r41": -0.84}, "ions_parts_pm_per_V": {"r41": -0.93}, "refractive_index": 4.406}, "structure": {"cell": {"a": 5.914}, "sites": [["Ta", "4a", 0, 0, 0], ["Fe", "4c", 0.25, 0.25, 0.25], ["Sb", "4b", 0.5, 0.5, 0.5]], "relaxed_in": "r²SCAN", "starting_structure": "a calculated one from the Alexandria database"}, "ground_state": {"method": "r²SCAN", "program": "dft", "energy_above_hull_meV_per_atom": 0, "magnetic_order": "none"}, "notes_on_the_results": {"notes": ["The electrons' response keeps r²SCAN's own gap, which is about 1.1 eV on its k-mesh, though a mesh can miss the band edges. The cell is clamped, as above its acoustic resonances, so the part that a piezoelectric strain adds is left out.", "The product n³r is largest for about the same light and field as r.", "The ratio of n³r to the clamped permittivity along the field is largest for about the same light and field as r.", "The remaining notes are on the crystal's structure and ground state.", "Without spin–orbit coupling, a narrow gap in r²SCAN of a compound of Sb, Te, Hg or Tl can be too wide as well as too narrow."]}, "run_times": {"this_property": ["r²SCAN DFPT Raman tensors and χ⁽²⁾ with their ground state (3 atoms, 6×6×6 k-mesh, further k-points of its own for the field's response): 15 s on 16 vCPUs (AMD EPYC).", "r²SCAN DFPT Γ-point phonons, permittivity and Born charges with their ground state (3 atoms, 7×7×7 k-mesh, further k-points of its own for the field's response): 12 s on 4 vCPUs (AMD EPYC).", "Together these used 4.8 vCPU-minutes."]}}